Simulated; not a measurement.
{"material": "amorphous SiO₂/largely crystalline HfO₂ with an oxide layer of 75% Pm and 25% Mg", "family": "dipole layers between amorphous silica and largely crystalline hafnia", "design": {"dopant": "Pm", "codopant": "Mg", "share": 25}, "added_cations_1e14_per_cm2": {"Mg": 1.81, "Pm": 5.44}, "method": "Learned potentials made this structure. NEP89 quenched the two films, and PET-MAD relaxed them, and then, with every mass set to 25 u, melted the middle of the stack at 5000 K, held it at 3200 K for 4.5 ps, cooled it to 1400 K in 9 ps and then to 100 K, and relaxed it. r²SCAN in our DFT code at 500 eV (PAW, Γ point, dipole correction) then relaxed it for up to 12 steps, towards 0.12 eV/Å. Atoms tagged 0 stayed where the potentials put them, and those tagged 2 moved as one body. The undoped stacks' and crystalline oxides' values were calculated beforehand in our DFT code, with the same PAW files. A threshold shift is the vacuum step of a blank, which is the same stack with a layer of HfO₂, less this stack's. The learned potential is poor for open 4f shells, so it melted La in place of Pm, and only the DFT relaxation tells the two apart. There Pm is trivalent, with its 4f electrons held in the core, so their levels are left out of the gap.", "check_against_measurements": "This method missed its check: for six elements, differences between mean shifts were 0.32 V off, where 0.25 was allowed and predicting no change gives 0.44. That supports a large change's direction, and not its size. The other quantities are unchecked. No measured shift was compared for Pm.", "limits": "There is no silicon channel, gate metal or fixed charge, and the layer was put at the interface by hand. The potentials have no explicit long-range electrostatics. PET-MAD's energies favour large dipoles more than r²SCAN's do, so it probably exaggerates differences between layers. The slab's free faces can set its gap. The melt's height is fixed by an assumed volume for each oxide, which the added thickness mostly repeats.", "note": "This is one small glass. Its step scatters from glass to glass by 0.6 to 1.2 V, depending on the layer, so only the mean of many is a prediction. A state's shares are as our DFT code divides it among the atoms, and another division would give other shares.", "caution": "Some of these results are doubtful; see the notes after them.", "zero_of_the_shifts": "The blank only adds HfO₂ to HfO₂, which should shift nothing, yet its vacuum step lies 0.26 ± 0.05 V from that of the stack with no layer, for an unknown cause. So the zero of these shifts is unsure by about that much, and those from the blank were mostly more negative than the measured ones.", "threshold_shift_of_all_cells_V": {"mean": -0.619, "standard_error": 0.078, "cells": 128, "mean_from_the_stack_with_no_layer": -0.355}, "r2SCAN": {"vacuum_step_hafnia_less_silica_eV": -0.507, "slab_gap_eV": 4.364, "highest_filled_state_shares": {"O": 0.95, "Si": 0.0, "Hf": 0.03, "Pm": 0.01, "Mg": 0.02}, "lowest_empty_state_shares": {"O": 0.59, "Si": 0.12, "Hf": 0.18, "Pm": 0.1, "Mg": 0.01}, "threshold_shift_V": -1.086, "largest_force_left_eV_per_angstrom": 0.182, "dopants": {"Mg": {"effective_coordination_number": 4.73, "oxygen_bond_angstrom": 2.036, "share_of_its_oxygens_on_Si": 0.22, "share_of_its_oxygens_on_Hf": 0.78}, "Pm": {"effective_coordination_number": 4.96, "oxygen_bond_angstrom": 2.361, "share_of_its_oxygens_on_Si": 0.59, "share_of_its_oxygens_on_Hf": 0.45}}, "Si_O_Si_bridges": 41, "oxygens_on_one_Si": 14, "O_O_bonds": 0}, "structure_from_the_learned_potentials": {"cell_angstrom": [10.5, 10.5, 29.0], "elements": "O O O Si O O Si O O Si Si Si O O Si Si O Si O Si O Si Si Si O O Si O Si O O O Si Si O O Si O O Si O O Si O O O O O O O O O O Si O Si Si O O Si O O O O O O O O Si O O O O O O O Hf Hf Hf Hf Hf Hf O Hf O Hf O O O O Hf O Hf O O O Hf O O Hf O O O O O O Hf Hf O O O O Hf Hf O O O O O O O O O O Hf O O O O O Hf Hf Hf Hf O Hf O Hf O O O O O Hf O Pm O O O O Mg Pm O O Pm O Pm Mg Pm O O Pm O", "tags": "1001000010000011101111011111001000101000010000101111001100011000011101012112222121111112122211222211221111112121212121112122212122112222121212211111111111111111111", "positions_angstrom": [[2.976, 7.458, 12.946], [1.394, 6.51, 7.469], [8.62, 4.161, 5.212], [9.179, 6.468, 10.354], [8.257, 10.079, 8.751], [5.277, 7.773, 5.684], [3.845, 8.242, 6.251], [9.301, 0.424, 6.65], [4.906, 8.465, 10.129], [4.896, 7.31, 8.962], [1.675, 0.043, 8.837], [8.517, 4.153, 8.34], [9.757, 8.275, 7.383], [2.667, 0.768, 7.8], [8.268, 9.435, 10.28], [6.923, 2.784, 11.314], [6.353, 4.339, 11.361], [6.628, 7.547, 6.537], [4.666, 5.92, 9.829], [3.312, 1.27, 10.963], [3.896, 2.225, 9.83], [0.946, 10.421, 15.371], [4.367, 3.67, 6.254], [5.394, 9.447, 11.307], [6.23, 1.98, 12.539], [9.458, 6.092, 11.878], [6.008, 6.557, 15.66], [6.827, 10.123, 15.787], [2.022, 5.938, 6.087], [6.277, 7.185, 8.104], [9.492, 10.055, 11.116], [3.202, 4.806, 6.12], [3.911, 0.792, 6.79], [8.727, 9.536, 7.301], [6.452, 2.392, 9.742], [3.847, 7.892, 7.855], [4.534, 7.459, 13.202], [3.892, 2.138, 5.832], [4.679, 3.568, 7.844], [0.535, 7.675, 8.19], [0.061, 2.708, 6.38], [5.737, 7.153, 17.139], [7.195, 4.681, 5.882], [7.486, 8.92, 6.47], [1.434, 8.998, 8.433], [0.747, 5.16, 5.37], [0.653, 0.97, 14.122], [3.81, 9.864, 6.009], [0.021, 6.975, 9.554], [6.889, 9.934, 11.016], [5.275, 8.906, 12.867], [2.64, 2.13, 12.164], [7.202, 4.192, 7.42], [10.064, 4.243, 6.031], [8.201, 7.801, 10.246], [5.024, 5.257, 11.312], [5.148, 2.332, 8.772], [7.341, 6.294, 5.821], [0.371, 0.977, 8.636], [3.064, 3.482, 13.117], [2.066, 0.354, 10.392], [2.702, 7.331, 5.497], [9.688, 4.899, 7.483], [8.979, 2.593, 8.456], [5.714, 4.137, 5.404], [5.44, 6.464, 12.298], [3.789, 4.453, 12.0], [8.47, 5.14, 9.63], [9.943, 1.676, 7.505], [8.523, 2.715, 11.582], [5.21, 1.019, 7.786], [4.407, 0.226, 11.477], [9.939, 0.878, 23.788], [1.206, 9.71, 18.27], [1.051, 1.762, 18.036], [1.189, 3.271, 21.772], [2.942, 4.688, 22.254], [1.189, 2.025, 23.36], [8.195, 7.27, 23.363], [9.927, 5.737, 18.59], [6.441, 4.689, 22.253], [8.059, 2.966, 19.641], [6.259, 1.964, 19.308], [8.193, 8.364, 19.68], [3.259, 7.266, 19.237], [2.861, 0.605, 18.185], [9.903, 4.436, 20.144], [8.201, 8.519, 21.781], [8.369, 6.96, 18.001], [1.191, 5.798, 21.973], [9.942, 9.934, 22.266], [1.193, 8.52, 21.78], [1.113, 2.994, 19.692], [9.988, 7.18, 19.974], [9.945, 8.566, 23.743], [2.941, 8.568, 23.736], [8.19, 2.023, 23.358], [2.939, 3.321, 23.728], [6.372, 7.203, 19.723], [6.535, 5.721, 18.396], [9.94, 3.319, 23.734], [4.69, 0.55, 21.969], [9.901, 9.682, 20.104], [8.245, 9.661, 18.08], [4.726, 4.729, 18.248], [1.083, 6.862, 18.029], [4.791, 8.656, 19.628], [2.727, 5.534, 18.215], [4.692, 5.802, 21.965], [10.024, 6.422, 15.129], [6.438, 3.319, 23.724], [2.799, 4.434, 20.008], [2.939, 9.936, 22.262], [6.616, 0.536, 17.545], [2.946, 6.125, 23.782], [6.53, 9.679, 20.15], [8.193, 0.546, 21.974], [9.845, 1.901, 19.922], [2.85, 5.036, 16.289], [2.878, 1.845, 19.902], [2.94, 0.88, 23.784], [6.162, 2.123, 16.243], [1.188, 0.548, 21.975], [4.688, 3.276, 21.77], [6.44, 9.937, 22.262], [7.32, 7.068, 14.86], [6.442, 6.126, 23.781], [3.859, 2.347, 17.68], [8.196, 3.271, 21.772], [8.193, 5.799, 21.97], [9.953, 0.452, 18.423], [4.559, 3.074, 19.54], [4.689, 2.026, 23.354], [4.694, 7.272, 23.36], [9.941, 6.124, 23.786], [9.942, 4.686, 22.258], [8.349, 1.761, 17.854], [1.192, 7.271, 23.364], [6.493, 4.417, 20.115], [6.443, 8.568, 23.734], [2.995, 9.657, 20.106], [4.692, 8.524, 21.778], [6.438, 0.879, 23.782], [1.32, 8.288, 19.614], [4.752, 10.105, 18.11], [5.453, 0.912, 14.311], [0.953, 4.332, 18.092], [8.183, 4.392, 18.116], [3.981, 2.955, 14.358], [2.339, 0.454, 16.082], [4.593, 3.656, 16.258], [0.972, 3.011, 15.796], [1.69, 4.108, 13.696], [6.275, 4.938, 15.954], [8.631, 5.267, 13.8], [9.333, 3.514, 15.266], [10.361, 1.388, 11.963], [7.818, 3.228, 16.457], [1.754, 6.666, 14.732], [10.121, 0.176, 16.34], [0.828, 8.847, 15.039], [8.888, 8.466, 15.944], [4.698, 6.985, 14.762]]}, "structure_after_r2SCAN": {"cell_angstrom": [10.5, 10.5, 29.0], "elements": "O O O Si O O Si O O Si Si Si O O Si Si O Si O Si O Si Si Si O O Si O Si O O O Si Si O O Si O O Si O O Si O O O O O O O O O O Si O Si Si O O Si O O O O O O O O Si O O O O O O O Hf Hf Hf Hf Hf Hf O Hf O Hf O O O O Hf O Hf O O O Hf O O Hf O O O O O O Hf Hf O O O O Hf Hf O O O O O O O O O O Hf O O O O O Hf Hf Hf Hf O Hf O Hf O O O O O Hf O Pm O O O O Mg Pm O O Pm O Pm Mg Pm O O Pm O", "tags": "1001000010000011101111011111001000101000010000101111001100011000011101012112222121111112122211222211221111112121212121112122212122112222121212211111111111111111111", "positions_angstrom": [[2.68, 7.438, 12.531], [1.394, 6.51, 7.469], [8.62, 4.161, 5.212], [9.168, 6.482, 10.37], [8.257, 10.079, 8.751], [5.277, 7.773, 5.684], [3.845, 8.242, 6.251], [9.301, 0.424, 6.65], [4.858, 8.51, 10.067], [4.896, 7.31, 8.962], [1.675, 0.043, 8.837], [8.517, 4.153, 8.34], [9.757, 8.275, 7.383], [2.667, 0.768, 7.8], [8.244, 9.435, 10.277], [6.875, 2.859, 11.315], [6.362, 4.446, 11.401], [6.628, 7.547, 6.537], [4.673, 5.908, 9.738], [3.233, 1.308, 10.841], [3.827, 2.248, 9.717], [0.734, 10.351, 14.69], [4.367, 3.67, 6.254], [5.325, 9.532, 11.209], [6.148, 2.056, 12.484], [9.404, 6.132, 11.919], [5.685, 6.821, 15.234], [6.673, 10.124, 15.257], [2.022, 5.938, 6.087], [6.277, 7.185, 8.104], [9.462, 10.066, 11.082], [3.202, 4.806, 6.12], [3.911, 0.792, 6.79], [8.727, 9.536, 7.301], [6.421, 2.465, 9.745], [3.847, 7.892, 7.855], [4.198, 7.56, 12.924], [3.892, 2.138, 5.832], [4.679, 3.568, 7.844], [0.535, 7.675, 8.19], [0.061, 2.708, 6.38], [5.391, 7.312, 16.775], [7.195, 4.681, 5.882], [7.486, 8.92, 6.47], [1.434, 8.998, 8.433], [0.747, 5.16, 5.37], [0.536, 0.998, 13.526], [3.81, 9.864, 6.009], [0.012, 6.971, 9.557], [6.852, 9.929, 10.994], [4.992, 8.994, 12.716], [2.388, 2.242, 11.838], [7.202, 4.192, 7.42], [10.064, 4.243, 6.031], [8.181, 7.802, 10.234], [4.997, 5.3, 11.229], [5.148, 2.332, 8.772], [7.341, 6.294, 5.821], [0.371, 0.977, 8.636], [2.848, 3.566, 12.755], [2.065, 0.269, 10.37], [2.702, 7.331, 5.497], [9.688, 4.899, 7.483], [8.979, 2.593, 8.456], [5.714, 4.137, 5.404], [5.25, 6.546, 12.202], [3.736, 4.449, 11.739], [8.485, 5.145, 9.629], [9.943, 1.676, 7.505], [8.468, 2.824, 11.497], [5.21, 1.019, 7.786], [4.415, 0.376, 11.365], [9.773, 0.824, 22.935], [1.036, 9.617, 17.462], [0.886, 1.686, 17.266], [1.024, 3.217, 20.919], [2.776, 4.634, 21.4], [1.024, 1.972, 22.507], [8.03, 7.216, 22.51], [9.762, 5.723, 17.396], [6.276, 4.635, 21.4], [7.98, 2.963, 18.839], [6.077, 1.912, 18.58], [8.049, 8.194, 18.874], [3.066, 7.14, 18.562], [2.682, 0.489, 17.468], [9.714, 4.397, 19.189], [8.035, 8.466, 20.928], [8.036, 6.885, 17.204], [1.026, 5.745, 21.12], [9.777, 9.88, 21.413], [1.027, 8.466, 20.927], [0.922, 2.974, 18.867], [9.845, 7.084, 18.932], [9.78, 8.513, 22.889], [2.775, 8.515, 22.883], [8.025, 1.969, 22.505], [2.773, 3.267, 22.875], [6.26, 7.079, 19.118], [6.383, 5.614, 17.688], [9.774, 3.265, 22.88], [4.524, 0.496, 21.116], [9.765, 9.572, 19.324], [8.179, 9.53, 17.327], [4.547, 4.643, 17.517], [1.034, 6.831, 17.129], [4.656, 8.455, 18.695], [2.579, 5.475, 17.447], [4.527, 5.749, 21.112], [9.708, 6.262, 15.187], [6.273, 3.266, 22.871], [2.607, 4.354, 19.208], [2.773, 9.883, 21.409], [6.474, 0.356, 17.125], [2.78, 6.072, 22.928], [6.368, 9.649, 19.127], [8.027, 0.493, 21.121], [9.732, 1.826, 19.202], [2.676, 5.097, 15.512], [2.692, 1.756, 19.15], [2.775, 0.826, 22.931], [6.022, 2.158, 15.682], [1.023, 0.494, 21.122], [4.522, 3.222, 20.916], [6.275, 9.884, 21.408], [7.0, 7.269, 14.396], [6.277, 6.072, 22.927], [3.606, 2.295, 16.909], [8.031, 3.217, 20.919], [8.028, 5.746, 21.116], [9.835, 0.368, 17.721], [4.351, 2.96, 18.755], [4.524, 1.972, 22.501], [4.528, 7.219, 22.506], [9.776, 6.07, 22.932], [9.777, 4.632, 21.404], [8.203, 1.593, 17.237], [1.027, 7.217, 22.511], [6.388, 4.351, 19.304], [6.278, 8.514, 22.88], [2.858, 9.57, 19.235], [4.526, 8.471, 20.924], [6.273, 0.826, 22.929], [1.167, 8.18, 18.785], [4.528, 10.038, 17.263], [5.14, 0.882, 14.064], [0.832, 4.254, 17.206], [7.992, 4.275, 17.215], [3.622, 2.899, 14.009], [2.175, 0.322, 15.349], [4.55, 3.661, 15.653], [1.034, 2.922, 15.185], [1.47, 4.264, 13.2], [5.981, 5.204, 15.4], [8.322, 5.248, 13.68], [9.331, 3.454, 14.676], [10.287, 1.528, 11.535], [7.881, 2.797, 15.749], [1.394, 6.592, 14.222], [9.903, 0.162, 15.624], [0.486, 8.784, 14.342], [8.632, 8.595, 15.279], [4.291, 7.265, 14.518]]}, "notes_on_the_results": {"known_limit": "Where our DFT code holds a lanthanide's 4f shell in the core, it uses pslibrary's PAW files with an added f projector. That projector was set by agreement with VASP, so a repeat in VASP isn't wholly independent. "}, "run_times": ["melt and quench of 2 cells with the learned potential PET-MAD, 64 runs (163 atoms): 2,687 to 6,973 s each on 4 vCPUs (AMD EPYC, Intel Xeon).", "r²SCAN relaxation in our DFT code, 128 runs (163 atoms): 160 to 1,145 s each on 16 vCPUs (AMD EPYC, Intel Xeon).", "HSE06 single point in our DFT code, 4 runs (163 atoms): 549 to 961 s each on 16 vCPUs (AMD EPYC, Intel Xeon)."]}